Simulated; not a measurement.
{"formula": "Sc5Sb3S", "space_group": "P6_3/mcm", "property": "vacancy", "of": {"defect": "Sb vacancy", "charge": 0}, "method": {"name": "r²SCAN supercell, relaxed in a fixed cell", "program": "dft", "known_error": "In 25 pure metals the vacancy's energy was 0.3 eV from the measured one on average and up to 1.1 eV off; no alloy or metallic compound was checked, and of magnetic compounds only two oxides, whose O vacancies were 0.3 and 0.9 eV too high."}, "notes": ["It is in an antiferromagnetic supercell of 54 atoms that repeats every 10.5 Å.", "In the compound the chemical potential of Sb is at most its element's, and wherever it is lower, the vacancy costs less by as much.", "The values leave out spin–orbit coupling."], "caution": "The crystal's structure or ground state is in some doubt; see the notes after the results.", "structure": {"cell": {"a": 8.469, "c": 6.169}, "sites": [["Sc", "4d", "1/3", "2/3", 0], ["Sc", "6g", 0.2489, 0, 0.25], ["Sb", "6g", 0.6017, 0, 0.25], ["S", "2b", 0, 0, 0]], "relaxed_in": "r²SCAN", "starting_structure": "a calculated one from the Open Quantum Materials Database"}, "values": {"formation_energy_with_its_atom_put_in_its_element_eV": 3.65, "the_same_with_no_atom_moved_eV": 3.81, "element_as": "rhombohedral Sb (space group R-3m)", "change_of_net_moment_muB": 0.0}, "ground_state": {"method": "r²SCAN", "program": "dft", "energy_above_hull_meV_per_atom": 4, "magnetic_order": "antiferromagnetic"}, "notes_on_the_results": {"notes": ["Relaxing moves the nearest atoms: 9 Sc by between 0.04 Å inwards and 0.12 Å outwards; 2 Sb by 0.14 Å inwards on average.", "A learned potential (PET-OMat) gave DFT its first guess, and found no other low minimum by pushing the atoms around this vacancy.", "The remaining notes are on the crystal's structure and ground state.", "DFT often gives a metal weak moments that the real one lacks, so this one's may not be real."]}, "run_times": {"this_property": ["The learned potential PET-OMat, relaxations of a supercell with a vacancy (53 atoms, 1 defect position): 28 s on 16 vCPUs (AMD EPYC).", "r²SCAN relaxation in a fixed cell, 2 runs (3×3×3 k-mesh, spin-polarised): 3.0 min (54 atoms, 4 steps) and 6.3 min (53 atoms, 5 steps) on 16 vCPUs (AMD EPYC).", "r²SCAN single point, 3 runs (spin-polarised): from 45 s (18 atoms, 384 k-points) to 13 min (53 atoms, 128 k-points) on 16 vCPUs (AMD EPYC), summing to 18 min.", "r²SCAN single point (18 atoms, 81 k-points, spin-polarised): 58 s on 4 vCPUs (AMD EPYC).", "Together these used 7.4 vCPU-hours.", "Its runs, timed or not, include those on the perfect crystal, but not any shared ones behind its element's energy."]}}